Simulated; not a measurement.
{"formula": "Tl2S", "space_group": "R3", "property": "the band gap in LAK, TASK, mTASK or HLE17, semilocal stand-ins for a hybrid", "method": {"name": "a meta-GGA made for gaps, starting from the crystal as relaxed in r²SCAN+rVV10", "program": "VASP 6.6.1", "settings": {"functional": "HLE17"}, "run_in": "HLE17", "in_general": "Each meta-GGA is self-consistent on the ground state's structure and magnetic order, without spin–orbit coupling. Against measured gaps, our mean signed errors for s–p semiconductors and for insulators over 4.5 eV were: TASK +0.1 and −0.5 eV, mTASK +0.4 and +0.5, LAK −0.2 and −2.4, HLE17 −0.3 and −1.7, and r²SCAN −0.6 and −2.5. All were low for oxides with empty d shells, and TASK averaged −0.7 in oxides and fluorides. VASP gives the levels, and our own scripts find the band edges. Any check in GPAW calls Libxc through a wrapper of our own for LAK and HLE17, and makes some of its PAW files afresh.", "caveats": ["HLE17's authors scaled its exchange and correlation empirically, partly to match semiconductors' measured band gaps, and this crystal may have been among those used."]}, "values": {"band_gap_in_HLE17_in_eV": 1.48, "excess_of_the_least_direct_gap_over_the_band_gap_in_HLE17_in_eV": 0.16}, "structure": {"cell": {"a": 12.185, "c": 18.175}, "sites": [["Tl", "9b", 0.0758, 0.8754, 0], ["Tl", "9b", 0.0918, 0.5611, 0.9788], ["Tl", "9b", 0.0926, 0.5666, 0.3093], ["Tl", "9b", 0.197, 0.4231, 0.8488], ["Tl", "9b", 0.202, 0.0775, 0.8268], ["Tl", "9b", 0.2041, 0.0809, 0.4933], ["S", "3a", 0, 0, 0.1147], ["S", "3a", 0, 0, 0.3818], ["S", "3a", 0, 0, 0.7142], ["S", "9b", 0.0021, 0.6601, 0.1021], ["S", "9b", 0.0074, 0.3413, 0.7239]], "relaxed_in": "r²SCAN+rVV10", "starting_structure": "a measured one from the Crystallography Open Database"}, "notes_on_the_results": {"notes": ["Band gap in HLE17, by VASP, on the structure that r²SCAN+rVV10 gave: 1.48 eV, indirect, from Γ to the zone-boundary point k = (0, 0.5, 1). The least direct gap is 1.64 eV, at a point near k = (0.12, 0.17, 0.35). Here k is in the reciprocal axes of the conventional cell.", "Band gap in r²SCAN+rVV10 itself, by our DFT code in the ground state: 1.16 eV, indirect, from Γ to a point near k = (0.15, 0.26, 0.78)."]}, "run_times": {"this_calculation": ["VASP, HLE17 ground state and band-edge search (27 atoms, 3×3×3 k-mesh): 68 min on 16 vCPUs (Intel Xeon)."]}}